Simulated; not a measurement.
{"title": "Electromigration barriers: the Pd adatom on Pd2Si(11-20)", "crystal": {"formula": "Pd2Si", "structure": "Fe2P type", "space group": "P-62m (189)", "r²SCAN conventional cell's edges in Å, and its angles": [6.471, 6.471, 3.501, 90.0, 90.0, 120.0]}, "face": "An ideal cut, bare and relaxed, with no search for a reconstruction or segregation. It has Pd outermost. Of this plane's 5 ideal cuts it's the lowest in r²SCAN, at the exact composition. Those cuts are all between whole layers. A face with only part of its top layer wasn't among them, and can be lower.", "method": "Plane-wave PAW DFT, in a periodic slab of 78 atoms, 8.3 Å thick, with its lowest layers held, about 15 Å of vacuum and a dipole correction, at the perfect crystal's lattice at 0 K, with no spin–orbit coupling or zero-point energy. The learned potential PET-MAD proposed the starting structures, and gives none of the values. Structures and vibrations are r²SCAN's, without spin, with 0.25 eV of Gaussian smearing and k-points about 0.20 Å⁻¹ apart. Energies are single points on an interpolated mesh that is twice as fine, extrapolated from 0.15 eV of smearing to none, each with a search for lower electronic and magnetic states at 0.30 Å⁻¹. PBEsol and RPBE take those structures, scaled to their own volumes of the crystal. The smooth cutoff's middle is 390 eV in r²SCAN and 360 eV in the others.", "lab_check": "This method missed its lab check. The main method differed from 11 measured barriers of a metal's own adatom, on faces of Al, Cu, Ir, Rh and W, by 22% on average (9 too high), and gave no value for 1 more. Our limit for passing is 20%. Vacancies, formation energies and compounds' faces are unchecked.", "our_tests": "In r²SCAN, on pure metals, larger slabs moved 47 defects' easiest barriers on average by 5% of their mean size (0.29 eV at most, and 8 by over 10%), their formation energies by 10% (0.22 eV, and 22), and 39 activation energies by 4% (0.28 eV, and 7). Denser k-points moved barriers and activation energies by under 1% on average, and δD's prefactor by up to twofold. Compounds' faces weren't tested so. A search can miss a lower form or route. ", "about": "As this defect travels it carries 1 Pd atom with it. A migration barrier is the highest saddle of the lowest route found on which the defect advances without end, over the lowest form that has the same atoms, which needn't lie on that route. How much it carries depends on its number too, so the activation energy adds its formation energy, with atoms taken from or given to the bulk. That is an effective energy at 300 °C, with the chemical potentials that the bulk's single defects set at the exact composition. δD is its number per area in equilibrium, with its vibrations' entropy, times its diffusion coefficient and an atom's volume, on a terrace with no steps or thermal expansion. Neither δD nor the activation energy is given where it forms for under 0.15 eV in this slab, since a face with so cheap a defect wouldn't stay as it was cut. Rates are from classical harmonic transition-state theory, with the forms in equilibrium with each other, and are poor for barriers under about 0.15 eV. All methods use r²SCAN's vibrations of all the free atoms, in which any mode under 0.3 THz counts as that, but for a saddle's unstable one. Diffusion is that of a walk on the listed hops. A hop with no prefactor of its own takes that of r²SCAN's limiting one, and a form with no vibrations of its own takes the entropy of r²SCAN's lowest. The walk's count of parallel paths can be threefold off. The temperatures stand for a working chip, an accelerated test and the hottest step in making its wiring, at zero pressure. The current's force isn't calculated here. Lengths are in Å, volumes in Å³, charges in e and moments in μB. Directions have three indices. Bader charges are rough, and are left out where the program found their basins unstable.", "search": {"about": "The potential tried the extra atom's hops, alone and in exchange with a neighbour. The defect could have at most two further misplaced atoms or empty sites, within about 5 Å, and no deeper than 1.6 Å. That width left out its displaced neighbours. It sought no saddle over 7 eV. r²SCAN screened the likely hops by single points, and refined the lowest routes by climbing-image elastic bands.", "on the potential": {"forms": 14, "elastic bands": 246}, "in r²SCAN": {"single points": 32, "relaxations": 6, "elastic bands": 8}}, "effective formation energy of its lowest form, eV": {"r²SCAN": 0.06, "PBEsol": 0.05, "RPBE": -0.03, "spread": "0.09 eV"}, "supercell": [[10.5036, 0.0, 0.0], [0.0, 11.2088, 0.0], [0.0, 0.0, 24.0]], "top layers of the clean face, in r²SCAN": {"Si": {"mean Bader charge": 0.75}, "Pd": {"mean Bader charge": -0.4}}, "forms, with energies over each method's lowest": [{"form": 1, "energy, eV": {"r²SCAN": 0.0, "PBEsol": 0.0, "RPBE": 0.0}, "in r²SCAN": {"parts": [{"part": "Pd adatom", "height over the top": 0.6, "straight beneath": "Pd, 6.3 down", "neighbours": {"Si": "2 at 2.31", "Pd": "2 at 2.90, 4 at 3.04"}, "Bader charge": -0.53}], "structure": {"elements, in order": "Si9Pd24Si18Pd28", "positions": [[0.0, 3.7363, 7.3564], [0.0, 7.4725, 7.3564], [1.7506, 0.0, 7.3564], [3.5012, 3.7363, 7.3564], [3.5012, 7.4725, 7.3564], [5.2518, 0.0, 7.3564], [7.0024, 3.7363, 7.3564], [7.0024, 7.4725, 7.3564], [8.753, 0.0, 7.3564], [0.0, 9.7254, 6.5], [0.0, 1.4834, 6.5], [1.7506, 5.6044, 8.0452], [1.7506, 2.2057, 8.6299], [1.7506, 9.0031, 8.6299], [0.0, 0.0, 9.0693], [0.0, 4.121, 9.7357], [0.0, 7.0878, 9.7357], [3.5012, 9.7254, 6.5], [3.5012, 1.4834, 6.5], [5.2518, 5.6044, 8.0452], [5.2518, 2.2057, 8.6299], [5.2518, 9.0031, 8.6299], [3.5012, 0.0, 9.0693], [3.5012, 4.121, 9.7357], [3.5012, 7.0878, 9.7357], [7.0024, 9.7254, 6.5], [7.0024, 1.4834, 6.5], [8.753, 5.6044, 8.0452], [8.753, 2.2057, 8.6299], [8.753, 9.0031, 8.6299], [7.0024, 0.0, 9.0693], [7.0024, 4.121, 9.7357], [7.0024, 7.0878, 9.7357], [0.0002, 9.3322, 10.5688], [0.0005, 1.876, 10.5687], [1.765, 5.6044, 10.5983], [0.001, 3.8129, 13.8913], [0.0002, 7.3937, 13.8926], [1.7614, -0.0029, 13.8833], [3.4961, 9.3441, 10.6195], [3.4934, 1.8641, 10.6196], [5.2519, 5.6038, 10.5937], [3.4529, 3.8076, 13.9519], [3.4546, 7.3979, 13.953], [5.2521, 0.0002, 13.8956], [7.0086, 9.3443, 10.6196], [7.0103, 1.8642, 10.6196], [8.7388, 5.6041, 10.5984], [7.051, 3.8073, 13.9524], [7.0505, 7.3978, 13.9524], [8.7429, -0.0015, 13.8834], [1.7794, -0.003, 11.2581], [1.7828, 7.8189, 11.8464], [1.7821, 3.3893, 11.8468], [0.0003, 5.604, 12.2647], [-0.0003, 9.747, 12.8788], [0.001, 1.4581, 12.8776], [1.7323, 5.6032, 14.4852], [1.6775, 8.7401, 14.8167], [5.252, 0.0022, 11.2804], [5.2524, 7.8843, 11.799], [5.2516, 3.3195, 11.7961], [3.5308, 5.6031, 12.3042], [3.4903, 9.7733, 13.0072], [3.487, 1.4325, 13.0072], [5.2519, 5.6033, 14.5023], [5.2516, 2.5365, 14.7668], [5.2528, 8.6693, 14.7692], [8.7247, -0.0013, 11.2582], [8.7207, 7.8181, 11.847], [8.7222, 3.3886, 11.8463], [6.9731, 5.6023, 12.3043], [7.0147, 9.7738, 13.007], [7.0166, 1.433, 13.0074], [8.772, 5.6023, 14.4851], [8.8289, 2.4658, 14.8163], [8.8268, 8.7402, 14.8173], [0.0004, -0.0013, 15.3852], [1.676, 2.4655, 14.817]]}}}, {"form": 2, "energy, eV": {"r²SCAN": 0.49, "PBEsol": 0.64, "RPBE": 0.43}, "in r²SCAN": {"parts": [{"part": "Pd adatom", "height over the top": 1.23, "straight beneath": "Pd, 6.3 down", "neighbours": {"Si": "1 at 2.29, 1 at 2.37", "Pd": "2 at 2.83, 2 at 2.93"}}], "other atoms far off any site, with that distance": [["Si", 1.36]]}}, {"form": 3, "energy, eV": {"r²SCAN": 0.68, "PBEsol": 0.85, "RPBE": 0.6}, "in r²SCAN": {"parts": [{"part": "Pd adatom", "height over the top": 0.31, "straight beneath": "no atom", "neighbours": {"Si": "2 at 2.33", "Pd": "1 at 2.54, 1 at 2.65, 1 at 2.81"}}], "dumbbell": "Pd and Pd share Pd's site, 2.54 Å apart.", "other atoms far off any site, with that distance": [["Pd", 1.4]]}}], "hops, with energies likewise": [{"hop": 1, "from form": 2, "to form": 3, "moves": ["Pd goes 1.65 Å", "Si goes 1.47 Å, from off the sites to Si's site"], "saddle, eV": {"r²SCAN": 0.78, "PBEsol": 0.95, "RPBE": 0.72}, "r²SCAN Vineyard prefactor from form 1, THz": 0.011, "note": "To within 0.15 Å, its saddle is also that of hop 2, and they share its rate in the diffusion."}, {"hop": 2, "from form": 2, "to form": 3, "moves": ["Pd goes 1.61 Å", "Si goes 1.48 Å, from off the sites to Si's site"], "saddle, eV": {"r²SCAN": 0.78, "PBEsol": 0.95, "RPBE": 0.72}, "r²SCAN Vineyard prefactor from form 1, THz": 0.012, "note": "To within 0.15 Å, its saddle is also that of hop 1, and they share its rate in the diffusion."}, {"hop": 3, "from form": 2, "to form": 2, "moves": ["Pd goes 2.51 Å", "Si goes 1.52 Å, from off the sites to Si's site", "Si goes 1.52 Å, from Si's site to off the sites"], "saddle, eV": {"r²SCAN": 0.91, "PBEsol": 1.02, "RPBE": 0.77}}, {"hop": 4, "from form": 2, "to form": 1, "moves": ["Pd goes 3.03 Å, from Pd's site to off the sites", "Pd goes 2.88 Å, from off the sites to Pd's site", "Si goes 1.35 Å, from off the sites to Si's site"], "saddle, eV": {"r²SCAN": 1.21, "PBEsol": 1.34, "RPBE": 1.06}, "r²SCAN Vineyard prefactor from form 1, THz": 0.041}], "directions": {"along [001]": {"the hops in one period of r²SCAN's route, each in some orientation and sense": [1, 1], "limiting hop": {"r²SCAN": 1, "PBEsol": 1, "RPBE": 1}, "migration barrier, eV": {"r²SCAN": 0.78, "PBEsol": 0.95, "RPBE": 0.72, "spread": "0.22 eV, or 27% of their mean size"}, "form 1 isn't on this route, whose barrier from its own lowest form is, in eV": {"r²SCAN": 0.3, "PBEsol": 0.3, "RPBE": 0.29}, "rates": {"r²SCAN unstable mode, i THz": 1.3, "r²SCAN Vineyard prefactor from form 1, in the fixed cell, THz": 0.011, "doubt": "This prefactor is under a hundredth of our hops' median, as the saddle stiffens the fixed cell's vibrations. We haven't tested whether the harmonic approximation holds there, so these rates may be far off.", "log10 of the passages over one such saddle each way, per second, over the number of defects in the lowest form": {"100 °C": {"r²SCAN": -0.5, "PBEsol": -2.7, "RPBE": 0.3, "spread": 3.0}, "300 °C": {"r²SCAN": 3.1, "PBEsol": 1.7, "RPBE": 3.7, "spread": 2.0}, "400 °C": {"r²SCAN": 4.2, "PBEsol": 3.0, "RPBE": 4.6, "spread": 1.6}}}, "log10 of the defect's own diffusion coefficient at 300 °C, in cm²/s": {"r²SCAN": -11.8, "PBEsol": -13.2, "RPBE": -11.2}, "doubts": ["Some of these results are doubtful; see the notes after them."], "limiting saddle, in r²SCAN": {"moving atoms": [{"element": "Pd", "off the straight line": 0.25, "neighbours": {"Si": "1 at 2.26, 1 at 2.49", "Pd": "2 at 2.64, 1 at 3.00, 1 at 3.04"}, "Bader charge": -0.51}, {"element": "Si", "off the straight line": 0.17, "neighbours": {"Pd": "1 at 2.39, 1 at 2.41, 1 at 2.46, 1 at 2.49, 1 at 2.58, 1 at 2.68, 1 at 3.00"}, "Bader charge": 0.7}], "structure": {"elements, in order": "Si9Pd24Si18Pd28", "positions": [[0.0, 3.7363, 7.3564], [0.0, 7.4725, 7.3564], [1.7506, 0.0, 7.3564], [3.5012, 3.7363, 7.3564], [3.5012, 7.4725, 7.3564], [5.2518, 0.0, 7.3564], [7.0024, 3.7363, 7.3564], [7.0024, 7.4725, 7.3564], [8.753, 0.0, 7.3564], [0.0, 9.7254, 6.5], [0.0, 1.4834, 6.5], [1.7506, 5.6044, 8.0452], [1.7506, 2.2057, 8.6299], [1.7506, 9.0031, 8.6299], [0.0, 0.0, 9.0693], [0.0, 4.121, 9.7357], [0.0, 7.0878, 9.7357], [3.5012, 9.7254, 6.5], [3.5012, 1.4834, 6.5], [5.2518, 5.6044, 8.0452], [5.2518, 2.2057, 8.6299], [5.2518, 9.0031, 8.6299], [3.5012, 0.0, 9.0693], [3.5012, 4.121, 9.7357], [3.5012, 7.0878, 9.7357], [7.0024, 9.7254, 6.5], [7.0024, 1.4834, 6.5], [8.753, 5.6044, 8.0452], [8.753, 2.2057, 8.6299], [8.753, 9.0031, 8.6299], [7.0024, 0.0, 9.0693], [7.0024, 4.121, 9.7357], [7.0024, 7.0878, 9.7357], [0.0335, 9.3503, 10.57], [0.0425, 1.88, 10.6034], [1.7757, 5.6288, 10.6465], [0.0879, 3.8661, 14.0145], [-0.3281, 7.6082, 13.8898], [1.7332, -0.0038, 13.9098], [3.4334, 9.3304, 10.6354], [3.5343, 1.8503, 10.6079], [5.2326, 5.654, 10.6329], [3.4928, 3.6685, 13.6931], [3.3805, 7.3359, 14.3121], [5.2705, -0.2098, 13.8416], [7.0437, 9.3505, 10.5786], [6.9116, 1.8615, 10.6304], [8.7469, 5.5752, 10.5352], [7.0536, 3.8488, 13.8948], [7.3656, 7.5581, 13.9556], [8.7662, 0.214, 13.9064], [1.7715, 0.031, 11.2776], [1.6986, 7.8567, 11.8443], [1.8388, 3.4106, 11.8465], [-0.0645, 5.5534, 12.2137], [-0.096, 9.8697, 12.8905], [0.0929, 1.5224, 13.0021], [1.1965, 5.9888, 14.5475], [1.8289, 2.501, 14.8511], [1.5611, 8.8329, 14.8014], [5.2496, -0.1426, 11.2724], [5.2644, 7.9766, 11.733], [5.2209, 3.439, 11.8419], [3.5275, 5.7281, 12.4595], [3.4264, 9.6988, 13.0381], [3.5893, 1.3477, 13.0052], [5.95, 5.8303, 14.6859], [5.2465, 2.7223, 14.8602], [5.3409, 8.6553, 14.6714], [8.7362, 0.2718, 11.2614], [8.7867, 7.862, 11.7695], [8.6849, 3.2631, 11.7691], [7.0523, 5.6494, 12.2303], [7.1634, 9.8024, 12.9378], [6.8555, 1.441, 13.0525], [8.8085, 5.5714, 14.4933], [8.7813, 2.5366, 14.7622], [8.8013, 9.1717, 15.0205], [3.5274, 5.1115, 15.4313]]}}, "notes_on_the_results": {"doubts": ["Hop 2's Vineyard prefactor from form 1 is 0.012 THz, about a hundredfold or more from our hops' median. We haven't tested whether the harmonic approximation holds there, so the rates or diffusion that rest on it, in r²SCAN, PBEsol and RPBE, may be far off."]}}, "across [001]": {"the hops in one period of r²SCAN's route, each in some orientation and sense": [4, 4, 3], "limiting hop": {"r²SCAN": 4, "PBEsol": 4, "RPBE": 4}, "migration barrier, eV": {"r²SCAN": 1.21, "PBEsol": 1.34, "RPBE": 1.06, "spread": "0.28 eV, or 24% of their mean size"}, "rates": {"r²SCAN unstable mode, i THz": 0.9, "r²SCAN Vineyard prefactor from form 1, in the fixed cell, THz": 0.041, "doubt": "This prefactor is under a hundredth of our hops' median, as the saddle stiffens the fixed cell's vibrations. We haven't tested whether the harmonic approximation holds there, so these rates may be far off.", "log10 of the passages over one such saddle each way, per second, over the number of defects in the lowest form": {"100 °C": {"r²SCAN": -5.7, "PBEsol": -7.5, "RPBE": -3.6, "spread": 3.9}, "300 °C": {"r²SCAN": 0.0, "PBEsol": -1.2, "RPBE": 1.3, "spread": 2.5}, "400 °C": {"r²SCAN": 1.5, "PBEsol": 0.6, "RPBE": 2.7, "spread": 2.1}}}, "log10 of the defect's own diffusion coefficient at 300 °C, in cm²/s": {"r²SCAN": -13.9, "PBEsol": -15.1, "RPBE": -12.6}, "limiting saddle, in r²SCAN": {"moving atoms": [{"element": "Pd", "off the straight line": 0.33, "neighbours": {"Si": "1 at 2.31, 1 at 2.58", "Pd": "1 at 2.65, 1 at 2.68, 1 at 2.88"}, "Bader charge": -0.35}, {"element": "Pd", "off the straight line": 0.21, "neighbours": {"Si": "1 at 2.25, 1 at 2.41", "Pd": "1 at 2.68, 1 at 2.75, 1 at 2.98"}, "Bader charge": -0.6}, {"element": "Si", "off the straight line": 0.19, "neighbours": {"Pd": "1 at 2.37, 1 at 2.39, 2 at 2.47, 2 at 2.53, 1 at 2.80, 1 at 2.93"}, "Bader charge": 0.76}], "structure": {"elements, in order": "Si9Pd24Si18Pd28", "positions": [[0.0, 3.7363, 7.3564], [0.0, 7.4725, 7.3564], [1.7506, 0.0, 7.3564], [3.5012, 3.7363, 7.3564], [3.5012, 7.4725, 7.3564], [5.2518, 0.0, 7.3564], [7.0024, 3.7363, 7.3564], [7.0024, 7.4725, 7.3564], [8.753, 0.0, 7.3564], [0.0, 9.7254, 6.5], [0.0, 1.4834, 6.5], [1.7506, 5.6044, 8.0452], [1.7506, 2.2057, 8.6299], [1.7506, 9.0031, 8.6299], [0.0, 0.0, 9.0693], [0.0, 4.121, 9.7357], [0.0, 7.0878, 9.7357], [3.5012, 9.7254, 6.5], [3.5012, 1.4834, 6.5], [5.2518, 5.6044, 8.0452], [5.2518, 2.2057, 8.6299], [5.2518, 9.0031, 8.6299], [3.5012, 0.0, 9.0693], [3.5012, 4.121, 9.7357], [3.5012, 7.0878, 9.7357], [7.0024, 9.7254, 6.5], [7.0024, 1.4834, 6.5], [8.753, 5.6044, 8.0452], [8.753, 2.2057, 8.6299], [8.753, 9.0031, 8.6299], [7.0024, 0.0, 9.0693], [7.0024, 4.121, 9.7357], [7.0024, 7.0878, 9.7357], [-0.0528, 9.3254, 10.5778], [0.032, 1.887, 10.5365], [1.7325, 5.6445, 10.6316], [0.672, 3.6098, 14.1151], [-0.0825, 7.3964, 13.9462], [1.7319, -0.2484, 13.8575], [3.5621, 9.3292, 10.5971], [3.3787, 1.8362, 10.657], [5.2554, 5.5933, 10.5533], [3.67, 3.8282, 13.7058], [3.6311, 7.4557, 14.0019], [5.2549, 0.0825, 13.9165], [7.0407, 9.3516, 10.5957], [7.0086, 1.8673, 10.6306], [8.7606, 5.5717, 10.6366], [7.064, 3.8308, 14.022], [6.9367, 7.4603, 13.8751], [8.8527, 0.1525, 13.8727], [1.7991, -0.1934, 11.2537], [1.7269, 7.8785, 11.8136], [1.8441, 3.478, 11.8972], [-0.0285, 5.5111, 12.3881], [-0.101, 9.7566, 12.9228], [0.1901, 1.4667, 12.8208], [1.766, 5.9017, 14.4677], [0.9991, 1.3649, 15.3466], [1.7386, 8.7237, 14.7305], [5.2262, 0.2147, 11.2957], [5.3356, 7.8674, 11.8204], [5.1727, 3.2531, 11.7546], [3.562, 5.7032, 12.2731], [3.6171, 9.7633, 12.974], [3.3171, 1.4206, 13.1165], [5.2947, 5.6292, 14.5263], [5.2337, 2.5172, 14.835], [5.3381, 8.8629, 14.8572], [8.7491, 0.1438, 11.259], [8.7184, 7.7557, 11.8945], [8.7287, 3.2761, 11.7575], [6.9475, 5.5218, 12.2723], [7.021, 9.8679, 12.9171], [7.0295, 1.4973, 13.0949], [8.5541, 5.8041, 14.5049], [9.0386, 2.6683, 14.62], [8.698, 8.7913, 14.7824], [2.5503, 3.5313, 15.6299]]}}}}, "for reference, copper's adatom on (111), calculated alike": {"migration barrier, eV": {"r²SCAN": 0.05, "PBEsol": 0.05, "RPBE": 0.05}, "activation energy, with its formation, eV": {"r²SCAN": 0.94, "PBEsol": 0.99, "RPBE": 0.75}}, "doubts": ["Some of these results are doubtful; see the notes after them."], "notes_on_the_results": {"doubts": ["In r²SCAN the Pd adatom on (11-20) forms for under 0.15 eV, so in equilibrium this face wouldn't stay as it was cut.", "In r²SCAN the Pd vacancy on (11-20) forms for under 0.15 eV, so in equilibrium this face wouldn't stay as it was cut.", "The crystal distorts easily: one vacancy or antisite can shift half of the bulk cell's atoms by about 0.08 Å or more, so its defects' energies and entropies may depend on the cell more than most crystals' do.", "The perfect crystal is close to unstable: its cell's softest vibration, of 0.4 THz, goes to 0.8i THz when its lengths grow by 1%. So its harmonic entropies and prefactors, and the numbers of defects and rates that rest on them, may be off tenfold or more."]}, "run_times": ["r²SCAN relaxation of the crystal, and its stresses in each functional, in the DFT code (9 atoms): 95 s on 16 vCPUs (AMD EPYC).", "r²SCAN relaxation of the clean face in the DFT code (26 atoms): 19 s on 16 vCPUs (AMD EPYC).", "r²SCAN relaxation, 5 runs (78 to 79 atoms): 65 to 186 s each on 16 vCPUs (AMD EPYC, Intel Xeon).", "r²SCAN single point, with a search for lower electronic states, in the DFT code, 5 runs (78 to 79 atoms): 441 to 844 s each on 16 vCPUs (Intel Xeon).", "PBEsol single point, with a search for lower electronic states, in the DFT code, 5 runs (78 to 79 atoms): 198 to 448 s each on 16 vCPUs (Intel Xeon).", "RPBE single point, with a search for lower electronic states, in the DFT code, 6 runs (78 to 79 atoms): 187 to 699 s each on 16 vCPUs (AMD EPYC, Intel Xeon).", "r²SCAN vibrations in the DFT code (78 atoms): 1,043 s on 16 vCPUs (AMD EPYC).", "search for forms and paths on a learned potential (79 atoms): 2,176 s on 16 vCPUs (AMD EPYC).", "r²SCAN single points on proposed structures in the DFT code, 6 runs (79 atoms): 200 to 784 s each on 16 vCPUs (Intel Xeon).", "r²SCAN climbing-image elastic band in the DFT code, 3 runs (79 atoms): 719 to 2,584 s each on 16 vCPUs (AMD EPYC, Intel Xeon).", "r²SCAN relaxation, 2 runs (79 atoms): 11 s each on one H100.", "r²SCAN climbing-image elastic band in the DFT code, 5 runs (79 atoms): 26 to 58 s each on one H100.", "r²SCAN single point, with a search for lower electronic states, in the DFT code, 3 runs (79 atoms): 20 to 22 s each on one H100.", "PBEsol single point, with a search for lower electronic states, in the DFT code, 3 runs (79 atoms): 13 to 14 s each on one H100.", "RPBE single point, with a search for lower electronic states, in the DFT code, 2 runs (79 atoms): 14 to 19 s each on one H100.", "r²SCAN vibrations, for some of the atoms, in the DFT code, 11 runs (79 atoms): 82 to 156 s each on one H100."]}